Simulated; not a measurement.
{"formula": "LaFe3(BO3)4", "space_group": "R32", "property": "Bader charges", "method": {"name": "r²SCAN+U (U = 2.5 eV on Fe), with Bader's analysis of the density", "program": "our DFT code", "known_error": "In our tests on over 100 crystals, our DFT code's and VASP's mean charges of an element differed by 0.01 e in the median, and by about 0.3 e at most, in perchlorates, where our DFT code's match a calculation with all the electrons."}, "notes": ["A Bader charge is not an oxidation state: in a salt it's usually smaller, and in an alloy it also counts how the atoms share the space.", "Our own script averages the atoms' charges, and gives any maximum of the density on a bond between two like atoms of a non-metal or metalloid to those atoms.", "The remaining notes are on the crystal's structure and ground state.", "In our tests on oxides, the gap in r²SCAN with a U missed measured ones by 0.5 eV on average, and was about as often too wide as too narrow.", "r²SCAN+U can choose the wrong magnetic order, or give one to a crystal that really has none."], "structure": {"cell": {"a": 9.643, "c": 7.686}, "sites": [["La", "3a", 0, 0, 0], ["Fe", "9d", 0.5507, 0, 0], ["B", "3b", 0, 0, 0.5], ["B", "9e", 0.4458, 0, 0.5], ["O", "9e", 0.5891, 0, 0.5], ["O", "9e", 0.8565, 0, 0.5], ["O", "18f", 0.026, 0.2163, 0.1879]], "relaxed_in": "r²SCAN+U (U = 2.5 eV on Fe)", "starting_structure": "a measured one from the Crystallography Open Database"}, "values": {"mean_charges_e": {"La": 2.25, "Fe": 2.02, "B": 2.42, "O": -1.5}, "mean_basin_volumes_Å3": {"La": 17.9, "Fe": 7.6, "B": 1.5, "O": 13.3}}, "ground_state": {"method": "r²SCAN+U", "program": "our DFT code", "energy_above_hull_meV_per_atom": 15, "magnetic_order": "antiferromagnetic"}, "run_times": {"this_property": ["Our DFT code, r²SCAN+U single point with Bader charges (40 atoms, 108 k-points, spin-polarised): 41 s on 16 vCPUs (AMD EPYC)."]}}